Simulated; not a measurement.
{"formula": "RuO2", "space_group": "P4_2/mnm", "property": "magnetic ordering temperature, exchange couplings and magnons", "method": {"name": "r²SCAN linear response, with a classical Monte Carlo", "program": "The DFT code and UppASD 6.0.2"}, "notes": ["These values belong to the calculated collinear order, which may well not be the real one, and another order would have others.", "The spins are turned slightly, with all the electrons free to relax, and the energy is mapped on E = −Σ J e·e over pairs of unit vectors, so a positive J favours parallel spins.", "The model leaves out anisotropy, which can hold a collinear order against a small gain.", "The Curie–Weiss temperature is much rougher than an ordering temperature, and can have the wrong sign where couplings compete.", "A coupling's neighbours are the number of such pairs that an atom of its first site has, on average.", "The remaining notes are on the crystal's structure and ground state.", "Without a U, r²SCAN can turn an insulating oxide or halide with moments into a metal.", "r²SCAN can give a metal moments that are too large, or that the real one lacks, and can choose the wrong order."], "caution": "Some of these results are doubtful; see the notes after them.", "structure": {"cell": {"a": 4.497, "c": 3.11}, "sites": [["Ru", "2a", 0, 0, 0], ["O", "4f", 0.3045, 0.3045, 0]], "relaxed_in": "r²SCAN", "starting_structure": "a measured one from the Crystallography Open Database"}, "values": {"neel_temperature_K": null, "mean_field_temperature_K": null, "curie_weiss_temperature_K": -595, "model_keeps_the_order": false, "magnon_bandwidth_meV": null, "mean_spins_with_what_they_induce_μB": {"Ru": 1.22}, "chief_couplings": [{"pair": "Ru–Ru", "distance_Å": 3.11, "neighbours": 2, "spins": "parallel", "J_meV": -24.6}, {"pair": "Ru–Ru", "distance_Å": 3.54, "neighbours": 8, "spins": "opposed", "J_meV": -20.9}, {"pair": "Ru–Ru", "distance_Å": 4.5, "neighbours": 4, "spins": "parallel", "J_meV": -3.2}, {"pair": "Ru–Ru", "distance_Å": 5.65, "neighbours": 8, "spins": "opposed", "J_meV": 1.7}, {"pair": "Ru–Ru", "distance_Å": 6.22, "neighbours": 2, "spins": "parallel", "J_meV": 4.6}, {"pair": "Ru–Ru", "distance_Å": 6.36, "neighbours": 2, "spins": "parallel", "J_meV": 7.5}, {"pair": "Ru–Ru", "distance_Å": 6.36, "neighbours": 2, "spins": "parallel", "J_meV": 3.0}, {"pair": "Ru–Ru", "distance_Å": 7.08, "neighbours": 4, "spins": "parallel", "J_meV": 3.8}, {"pair": "Ru–Ru", "distance_Å": 7.08, "neighbours": 4, "spins": "parallel", "J_meV": 2.2}]}, "measured": ["Measurements find no magnetic order, down to 1.5 K, by neutron diffraction and muon spectroscopy, on single crystals and a powder (Keßler et al., arXiv:2405.10820, 2024)."], "ground_state": {"method": "r²SCAN", "program": "dft", "energy_above_hull_meV_per_atom": 0, "magnetic_order": "antiferromagnetic"}, "notes_on_the_results": {"notes": ["The state that began with all its spins parallel has lost its moments, and lies 31 meV per spin above this order in r²SCAN, which is far less than parallel spins do in the model. So its spins don't follow the model, and none of these values can be relied on.", "An oxide or a halide without a gap is often a false metal, whose couplings can be far from the real crystal's.", "In this calculation it is a metal.", "All of one atom's couplings add up to: Ru +136 meV. In such a sum each counts as positive where it favours this order. The model fades them out between 12 and 24 Å, and each sum is of the faded ones, though the chief couplings are given whole. In the model, parallel spins lie 145 meV per spin above this order, with the structure held.", "Cooled in UppASD, the model ends in a spiral or canted state, 1.7 meV per spin below this order. That gain is 2.4% of the cooled state's energy. In that state the Ru–Ru pairs at 3.11 Å that are parallel in this order have a mean cosine of +0.67, and the Ru–Ru pairs at 3.54 Å that are opposed in this order have a mean cosine of −0.91.", "In a classical Monte Carlo (UppASD) the cooled state orders at 377 K, against 539 K in mean field. Since that state isn't the collinear order that was calculated, neither of its temperatures is given as a value. Couplings from small turns may not hold so far from the calculated order, so they suggest only that turning some spins would lower it.", "The response is on a k-mesh of 1,458 points, with a smearing of 0.1 eV.", "A metal's distant couplings converge slowly. In our test on 142 metals of up to 16 atoms, by the force theorem, a k-mesh 1.5 times as fine, with the couplings faded out by 36 Å, changed the mean-field temperature by a median 1%. It changed those stiffnesses and magnon speeds that we would give as values by a median 3%, and one in ten by over 14%, and it reversed the order's stability against small turns in 9 of the metals.", "The remaining notes are on the crystal's structure and ground state.", "The ground state leaves out spin–orbit coupling, which is strong on Ru, and can change or remove the moments, and with them the order and any gap."]}, "run_times": {"this_property": ["r²SCAN single point (6 atoms, 216 k-points, spin-polarised, light settings): 18 s on 4 vCPUs (Intel Xeon).", "r²SCAN single point with exchange couplings (6 atoms, 1,458 k-points, spin-polarised): 6.8 min on 4 vCPUs (Intel Xeon).", "UppASD, classical Heisenberg Monte Carlo temperature scan with the model's ground state (2 spins and 1,862 couplings per cell, supercells of some thousands of spins): 12 min on 4 vCPUs (AMD EPYC).", "Together these used 76 vCPU-minutes."]}}